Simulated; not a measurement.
{"formula": "Ca3Sn2N2", "space_group": "I4/mmm", "property": "Mössbauer parameters", "of": {"nucleus": "119Sn"}, "method": {"name": "r²SCAN", "program": "dft", "known_error": "In our tests its isomer shifts missed 27 measured ones by 0.12 mm/s on average, and its splittings were typically a quarter off, and too large for tin(II)."}, "notes": ["The parameters are for atoms at rest. Velocities are for the γ ray of 23.87 keV. The splitting has the sign of eQVzz, for the excited level's tabulated quadrupole moment Q of −132 mb (Stone, IAEA, INDC(NDS)-0833, 2021).", "The isomer shift is against CaSnO₃ or SnO₂, from the density at the nucleus by a straight line that is fitted to the measured shifts of 27 sites. How well it ranks similar crystals hasn't been tested.", "Spin–orbit coupling is left out, which can move the gradients at and beside Sn. In our tests it moved some heavy elements' by next to nothing, and Bi's in Bi₂Se₃ by over half."], "structure": {"cell": {"a": 3.594, "c": 21.69}, "sites": [["Ca", "2a", 0, 0, 0], ["Ca", "4e", 0, 0, 0.1986], ["Sn", "4e", 0, 0, 0.403], ["N", "4e", 0, 0, 0.3082]], "relaxed_in": "r²SCAN", "starting_structure": "a calculated one, made by putting other elements into a structure from the Materials Project or the Crystallography Open Database and relaxing it with the learned potential PET-OMat"}, "values": {"sites": {"Sn": {"isomer_shift_mm_per_s": 1.96, "quadrupole_splitting_mm_per_s": 1.42, "Vzz_1e21_V_per_m2": -17.2, "asymmetry": 0, "Vzz_axis": "along c (towards a neighbouring N)"}}}, "ground_state": {"method": "r²SCAN", "program": "dft", "energy_above_hull_meV_per_atom": 1, "magnetic_order": "none"}, "notes_on_the_results": {"notes": ["By Löwdin's projections, Sn's valence shell holds 1.37 s and 2.63 p electrons, of which the p orbital along the axis of Vzz holds 0.81 electrons, and the two across it 0.91 each on average. These counts move charge from anions to cations, so they compare only between sites with like neighbours, and to about 0.03 electron. In our tests an imbalance of under 0.2 electron followed the gradient poorly. In a few test crystals an s electron was worth about +3.6 mm/s of shift, and a p electron −0.4."]}, "run_times": {"this_property": ["r²SCAN single point with electric field gradients (7 atoms, 3,125 k-points): 11 s on 16 vCPUs (AMD EPYC).", "r²SCAN single point with electric field gradients (7 atoms, 1,323 k-points): 18 s on 4 vCPUs (AMD EPYC).", "r²SCAN single point (7 atoms, 675 k-points): 13 s on 4 vCPUs (AMD EPYC).", "Together these used 5.0 vCPU-minutes."]}}